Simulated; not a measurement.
{"formula": "RbLiNbCl6", "space_group": "P-31c", "property": "magnetic ground state among collinear orders", "method": {"name": "r²SCAN+rVV10", "program": "dft", "known_error": "On insulators without a U in our tests, it told rightly whether a magnet has a net moment or is an antiferromagnet in 124 of 135, missed measured ordered moments by 0.4 μB on average, and gave an order to 9 of 22 that really have none. Its competing phases and elements may have used any of our builds. Put on one zero, their energies agreed within 0.13 meV per atom in nine of ten, but about one magnetic run in fifty ended in another state."}, "notes": ["The moments are spins alone, and a site's is that within a sphere whose radius is about 0.4 of its atom's shortest bond. That holds only a third to three quarters of a 4d or 5d ion's spin.", "Without a U, the gap in r²SCAN+rVV10 of a compound with moments on an open d shell can be several times too narrow."], "caution": "Some of these results are doubtful; see the notes after them.", "values": {"magnetic_order": "ferromagnetic", "kind_of_order_is_decided_in_this_method": false, "net_moment_μB_per_formula_unit": 1.0, "magnetisation_T": 0.045, "site_moments_μB": {"Nb": 0.65}, "list_of_orders": [{"order": "parallel spins", "energy_meV_per_magnetic_atom": 0}, {"order": "spins opposed in none of the Nb–Nb pairs at 6.47 Å and half at 8.03 Å", "energy_meV_per_magnetic_atom": 0.1}, {"order": "spins opposed in none of the Nb–Nb pairs at 6.47 Å and all at 8.03 Å", "energy_meV_per_magnetic_atom": 0.3}, {"order": "spins opposed in 2/3 of the Nb–Nb pairs at 6.47 Å and 1/3 at 8.03 Å", "energy_meV_per_magnetic_atom": 1.2}]}, "structure": {"cell": {"a": 6.471, "c": 14.218}, "sites": [["Rb", "2b", 0, 0, 0], ["Li", "2c", "1/3", "2/3", 0.25], ["Nb", "2d", "2/3", "1/3", 0.25], ["Cl", "12i", 0.0115, 0.3781, 0.6519]], "relaxed_in": "r²SCAN+rVV10", "starting_structure": "a calculated one from the Alexandria database"}, "ground_state": {"method": "r²SCAN+rVV10", "program": "dft", "energy_above_hull_meV_per_atom": 54}, "notes_on_the_results": {"notes": ["By their coarse meshes of k-points, the list's energies can be several meV off.", "The magnetic order is undecided, since the lowest states are too close to rank with confidence. One of them has opposed spins and no net moment, and the values are for another.", "This is the lowest state found from seven collinear starts. The list's distances and energies, per Nb, are from rougher runs with fewer k-points, on the structure relaxed from parallel spins. The list leaves out further states, from +1.2 up."]}}